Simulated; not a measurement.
{"formula": "Pd6AgAu", "space_group": "C2/m", "property": "orbital make-up of the electronic states", "method": {"name": "r²SCAN, with Löwdin's projections of the states", "program": "our DFT code", "known_error": "In our tests on 61 crystals, our DFT code and VASP agreed within 0.05 eV on a centre and 1 point on a share nine times in ten, but another choice of orbitals often changes a share by 10 to 60% of itself, and typically moves a centre by 0.1 eV, or by 0.3 for an early metal's d and 0.7 for a metal's p."}, "notes": ["Our DFT code projects the states on free atoms' orbitals, made orthogonal by Löwdin's method, and our own script averages over energy, so counts and shares are approximate.", "A shell's centre is the mean energy of the middle 80% of its filled states, over all its element's atoms, and its marks are the means around their 10% and 90% points. Its count includes its share of the bonds, so a formally empty shell has one too.", "Energies are from the Fermi level, and states are counted down to −12 eV. A shell may have gaps between its marks, so its centre is a mean and needn't be a level. Weight in a distant band can pull a mark far out, and the centre too.", "Densities of states are of both spins, and are converged to about 5%, except beside narrow peaks and in dips. Those at the Fermi level are averaged over about 0.1 eV, so beside a steep edge they take in its tail.", "The rest of the states lies in shells that aren't named, such as most elements' outer s, or in no orbital, as between the atoms. Most metals' empty p shells aren't projected on, so their neighbours' counts and shares take in part of that weight.", "These states are calculated without spin–orbit coupling, which would split Au 5d."], "caution": "The crystal's structure or ground state is in some doubt; see the notes after the results.", "values": {"filled_shells": {"Pd 4d": {"electrons_per_atom": 9.3, "centre_eV": -2.25, "lower_mark_eV": -4.6, "upper_mark_eV": -0.5}, "Ag 4d": {"electrons_per_atom": 9.8, "centre_eV": -4.13, "lower_mark_eV": -5.2, "upper_mark_eV": -1.7}, "Au 5d": {"electrons_per_atom": 9.7, "centre_eV": -3.97, "lower_mark_eV": -5.3, "upper_mark_eV": -1.2}}, "states_at_the_fermi_level_per_eV_per_atom": 1.07, "mean_states_per_eV_per_atom_in_ranges_from_the_fermi_level": {"−1.5 to 0 eV": 1.85, "−0.3 to 0 eV": 1.47, "0 to 0.3 eV": 0.75, "0 to 1.5 eV": 0.36}, "shares_at_the_fermi_level_percent": {"Pd 4d": 90, "Au 5d": 3, "Ag 4d": 1, "the rest": 6}, "states_at_the_fermi_level_per_eV_per_atom_of_its_element": {"Pd 4d": 1.28, "Ag 4d": 0.11, "Au 5d": 0.27}}, "structure": {"cell": {"a": 8.871, "b": 3.957, "c": 7.899, "beta": 116.45}, "sites": [["Pd", "4i", 0.2499, 0, 0.3743], ["Pd", "4i", 0.2503, 0, 0.8758], ["Pd", "4i", 0.4997, 0, 0.2492], ["Ag", "2a", 0, 0, 0], ["Au", "2c", 0, 0, 0.5]], "relaxed_in": "r²SCAN", "starting_structure": "a calculated one from the Alexandria database"}, "ground_state": {"method": "r²SCAN", "program": "our DFT code", "energy_above_hull_meV_per_atom": 11, "magnetic_order": "ferromagnetic", "kind_of_order_is_decided_in_this_method": false}, "notes_on_the_results": {"notes": ["Within 1.5 eV of the Fermi level the density of states, per eV and atom and averaged over about 0.1 eV, is highest (2.10) at −0.40 eV. Within 1.5 eV of the Fermi level it is lowest (0.24) at +0.85 eV.", "The remaining notes are on the crystal's structure and ground state.", "The magnetic order is undecided, since the lowest states are too close to rank with confidence. DFT often gives a metal weak moments that the real one lacks, so this one's may not be real."]}, "run_times": {"this_property": ["Our DFT code, r²SCAN single point with density of states (8 atoms, 10×10×10 k-mesh, 19×19×19 k-mesh for the density of states, spin-polarised): 3.2 min on 16 vCPUs (Intel Xeon)."]}}